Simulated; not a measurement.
{"formula": "In2Se5", "space_group": "C2/m", "property": "surface energy and band edges", "of": {"face": "(3 1 -1)", "termination": "In, with Se at 0.96 Å beneath it as cut"}, "method": {"name": "r²SCAN+rVV10 on a slab", "program": "dft"}, "notes": ["The cut breaks 6.0 In–Se (2.63 to 2.68 Å) and 3.0 Se–Se (2.70 Å) bonds per nm², for the two new faces together.", "The slab is bare and stoichiometric. A learned potential (PET-OMat) chose its cut and starting positions, from which r²SCAN+rVV10 relaxed it, with its middle held."], "caution": "Some of these results are doubtful; see the notes after them.", "values": {"surface_energy_J_per_m2": null, "ionisation_energy_eV": null, "electron_affinity_eV": null}, "structure": {"cell": {"a": 12.684, "b": 3.935, "c": 9.192, "beta": 123.75}, "sites": [["In", "4i", 0.3883, 0, 0.6129], ["Se", "2a", 0, 0, 0], ["Se", "4i", 0.1761, 0, 0.6113], ["Se", "4i", 0.4022, 0, 0.0926]], "relaxed_in": "r²SCAN+rVV10", "starting_structure": "a calculated one from the Open Quantum Materials Database", "slab": {"atoms": 42, "thickness_A": 17.2, "surface_cell": {"a": 7.99, "b": 8.66, "gamma": 73.7}}}, "ground_state": {"method": "r²SCAN+rVV10", "program": "dft", "energy_above_hull_meV_per_atom": 55, "magnetic_order": "none"}, "notes_on_the_results": {"notes": ["More than 3.5 Å below the face, neighbouring atoms move 0.5 Å against each other as the slab relaxes, so it may no longer be a piece of this crystal. So its figures are unreliable, and none is given as a value.", "The remaining notes are on the crystal's structure and ground state.", "Another structure of this formula, one built by analogy with a form of In₂Te₅, in space group Cc, lies 36 meV per atom below the crystal.", "At its size, the gap in r²SCAN+rVV10 is typically 20 to 40% too narrow, by our tests, and can be under half the real one."], "on_the_method": {"known_error": "None applies, since it gives no value."}}, "run_times": {"this_property": ["The learned potential PET-OMat, first guess at the structure, which DFT may not use (7 atoms): 12 s on 4 vCPUs (AMD EPYC).", "The learned potential PET-OMat, screening and relaxations of candidate slabs, 4 runs (at most 128 atoms): from 64 s (1 face) to 4.6 min (14 faces) on 16 vCPUs (AMD EPYC), summing to 9.3 min.", "r²SCAN+rVV10 relaxation in a fixed cell, 6 runs (cell with vacuum): from 22 s (28 atoms, 6 k-points, 8 steps) to 57 s (42 atoms, 10 k-points, 5 steps) on 16 vCPUs (AMD EPYC), summing to 3.7 min.", "r²SCAN+rVV10 single point, 10 runs: from 12 s (28 atoms, 4 k-points, cell with vacuum) to 2.2 min (42 atoms, 49 k-points, cell with vacuum) on 16 vCPUs (AMD EPYC), summing to 6.8 min.", "r²SCAN+rVV10 single point, 5 runs: from 12 s (7 atoms, 81 k-points) to 29 s (28 atoms, 4 k-points, cell with vacuum) on 4 vCPUs (AMD EPYC), summing to 83 s.", "r²SCAN+rVV10 single point with band energies, 3 runs (42 atoms, cell with vacuum): from 70 s (12 k-points, bands at 17 k-points) to 2.1 min (16 k-points, bands at 20 k-points) on 16 vCPUs (AMD EPYC), summing to 4.7 min.", "r²SCAN+rVV10 single point with band energies, 2 runs (7 atoms, bands at 1 k-point): 7 s (54 k-points) and 10 s (108 k-points) on 4 vCPUs (AMD EPYC).", "HSE06 single point with band energies (7 atoms, 108 k-points, bands at 5 k-points): 32 s on 16 vCPUs (AMD EPYC).", "HSE06 single point, 2 runs (28 atoms, 4 k-points, cell with vacuum): 48 to 81 s each on 16 vCPUs (AMD EPYC).", "Together these used 7.4 vCPU-hours.", "These runs were for 4 cuts of its faces together."]}}